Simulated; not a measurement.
{"formula": "RbTlGeSe3", "space_group": "C2/m", "property": "electric field gradients and quadrupole couplings", "method": {"name": "r²SCAN+rVV10", "program": "dft", "known_error": "In our tests on 74 crystals, 83 quadrupole couplings of various elements lay typically 10% from the measured ones, and within 25% four times in five, though small ones can be far off."}, "notes": ["The gradients are for atoms at rest. Vzz is the tensor's principal value of largest size. A coupling is the size of eQVzz/h, for the isotope's tabulated quadrupole moment Q (Stone, IAEA, INDC(NDS)-0833, 2021). A site's number counts its element's sites in the structure's order.", "Spin–orbit coupling is left out, which can move the gradients at and beside Tl. In our tests it moved some heavy elements' by next to nothing, and Bi's in Bi₂Se₃ by over half.", "We haven't compared a gradient at Tl with measurement, so the known error doesn't cover it.", "The remaining notes are on the crystal's structure and ground state.", "The gap in r²SCAN+rVV10 is typically 20 to 30% too narrow, by our tests."], "caution": "Some of these results are doubtful; see the notes after them.", "structure": {"cell": {"a": 13.228, "b": 6.961, "c": 9.763, "beta": 123.6}, "sites": [["Rb", "4i", 0.2033, 0, 0.8323], ["Tl", "4i", 0.3958, 0, 0.6085], ["Ge", "4i", 0.1177, 0, 0.1909], ["Se", "4g", 0, 0.256, 0], ["Se", "4i", 0.1083, 0, 0.4197], ["Se", "4i", 0.3133, 0, 0.2486]], "relaxed_in": "r²SCAN+rVV10", "starting_structure": "a calculated one, made by putting other elements into a structure from the Materials Project or the Crystallography Open Database and relaxing it with the learned potential PET-OMat"}, "values": {"sites": {"Rb": {"Vzz_1e21_V_per_m2": 3.18, "asymmetry": 0.24, "Vzz_axis": "at 59° to its shortest bond (to Se)", "isotope": "87Rb", "quadrupole_coupling_size_MHz": 10.3, "highest_NQR_line_MHz": 5.18}, "Tl": {"Vzz_1e21_V_per_m2": -11.0, "asymmetry": 0.57}, "Ge": {"Vzz_1e21_V_per_m2": 5.86, "asymmetry": 0.96, "isotope": "73Ge", "quadrupole_coupling_size_MHz": 27.8, "highest_NQR_line_MHz": 4.27}, "Se1": {"Vzz_1e21_V_per_m2": -32.9, "asymmetry": 0.53}, "Se2": {"Vzz_1e21_V_per_m2": 33.6, "asymmetry": 0.09}, "Se3": {"Vzz_1e21_V_per_m2": 36.1, "asymmetry": 0.26}}}, "ground_state": {"method": "r²SCAN+rVV10", "program": "dft", "energy_above_hull_meV_per_atom": 0, "magnetic_order": "none"}, "notes_on_the_results": {"notes": ["Where the asymmetry is near 1, Vzz's sign and axis say little."]}, "run_times": {"this_property": ["r²SCAN+rVV10 single point with electric field gradients (12 atoms, 108 k-points): 17 s on 16 vCPUs (Intel Xeon)."]}}